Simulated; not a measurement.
{"step": "CH2C(C)C(C)CH2* → CH2C(C)CC* + CH2*", "face": "RuAl(110)", "about": "Part of a network of reactions for the thermal atomic layer deposition of RuAl on itself. The slab was cut from the crystal at rev-vdW-DF2's lattice (a = 2.993 Å), and is 6.3 Å thick, with its lowest 50% of atoms held and Al and Ru outermost. In rev-vdW-DF2 its surface energy is 42% above that of the lowest face that was tried, (100), at chemical potentials midway between those of the film's equilibria with its two neighbouring solids. In rev-vdW-DF2's tests of this slab with Cl, CO and an adatom, a finer k-mesh than the energies' moved an energy of adsorption by up to 0.007 eV (0.4%), a wider cell (where the site was the same) by 0.01 eV (0.6%), and more held layers by 0.05 eV (2.7%), where the percentages are of those energies' mean size. The clean slab has no moment in rev-vdW-DF2, but r²SCAN+rVV10 has a magnetic state that is 1 meV an atom lower, which isn't used.", "method": "Plane-wave PAW DFT in our DFT code. rev-vdW-DF2 made the structures and vibrations, from starts that learned potentials proposed, and r²SCAN+rVV10, optB88-vdW and RPBE are single points on those structures. optB88-vdW is close kin to rev-vdW-DF2, so their agreement shows little, and RPBE has no dispersion, so it binds large fragments too weakly. A star marks what is adsorbed. Each fragment is alone in its cell on a clean face, where a film that grows is crowded and rough. Energies are electronic, with no zero-point energy unless they say so. The slab is Al32Ru32, with its lowest 32 atoms held, in a cell of 1.01 nm² by 25 Å, with a dipole correction. Its k-mesh is 2×2 shifted for structures and 3×3 for energies, which are extrapolated from a Gaussian smearing of 0.2 eV. Each energy had a search for lower electronic states. rev-vdW-DF2's also tested for a magnet, and the other methods have spin only where it found one. Wavenumbers are with the slab held still, so by the reduced mass the stretch of a bond to one of its atoms is too low, by up to about half where that atom is much the lighter. Reactants and products are each at their lowest found, and apart, from runs that aren't among those timed here. Atoms count as bonded within 1.22 times the sum of their covalent radii plus 0.1 Å, and hollows of different stacking aren't told apart.", "search": "The learned potential PET-MAD began 18 scans and 40 guesses with the bonds half made, and refined the lowest, which it also tried at 24 other places. Another learned potential climbed from 32 copies of the lowest tops. DFT tried 2 of the lowest paths, and a lower one may exist. Moves between sites and conformers are taken to be faster than the step. One calculator jumped between all these structures, which is the likely cause of any warning on its trajectory's energy.", "known_errors": ["Against 15 barriers of small molecules on Ru, Rh, Ir and NiAl, derived from measurements (three are those of functionals that match molecular beams, one of them RPBE), the mean absolute error was 0.41 eV (46% of the mean size) in rev-vdW-DF2, 0.50 (55%) in r²SCAN+rVV10, 0.35 (39%) in optB88-vdW and 0.16 (18%) in RPBE. On average rev-vdW-DF2 put the 7 from the gas 0.56 eV (77%) too low, the 5 splittings on the surface 0.29 eV (31%) too low and the 3 recombinations 0.28 eV (22%) too high. In rev-vdW-DF2, 29 differences between them of over 0.2 eV (0.87 on average) were 58% off, and 86% had the right sign. So rev-vdW-DF2 missed our pass mark (0.2 eV and 25%, with differences under 50% off and 85% right in sign). RPBE met it. Trends between faces are barely tested. No measured case had a halogen, a precursor or a large ligand, or was on Mo or a silicide.", "A random 162 steps were searched again on PET-MAD alone, about three times as hard and from another seed. In rev-vdW-DF2 its top was over 0.1 eV lower (about 14% of a typical barrier) in 24, and that much higher in 11. Only 10 of the lower ones were converged saddles that lead to the products, and those were at most 0.5 eV lower.", "As a test of the program alone, VASP made r²SCAN+rVV10 single points on the same structures for 1099 steps of smaller fragments without spin. Its barriers differed from our DFT code's by a mean 0.004 eV (0.6% of their mean size), and by at most 0.03."], "outcome": "The top is a saddle that was converged on DFT's forces, with a negative curvature along its mode. DFT relaxations from its two sides gave the structures before and after it. Those could stop at 0.05 eV/Å, so either may be a shelf and no true minimum.", "top_above_the_reactants_eV": {"rev-vdW-DF2": 1.36, "r²SCAN+rVV10": 1.4, "optB88-vdW": 1.4, "RPBE": 1.45, "range": "0.09 eV, 6% of their mean size (0.04 eV without RPBE)"}, "reaction_energy_eV": {"rev-vdW-DF2": 0.47, "r²SCAN+rVV10": 0.36, "optB88-vdW": 0.5, "RPBE": 0.51, "range": "0.15 eV, 33% of their mean size (0.14 eV without RPBE)", "signs": "agree"}, "rates": {"about": "By transition-state theory, at kT/h over the highest in free energy of the top and the two sides, with no tunnelling, diffusion or count of equivalent paths. Where two fragments meet, a constant is per site, and is to be multiplied by both coverages. The adsorbate's atoms vibrate harmonically on a rigid slab, with imaginary modes and those under 50 cm⁻¹ raised to that, which understates the entropy of what is loosely bound.", "°C": [200, 300, 400], "forward": {"rev-vdW-DF2_zero_point_change_to_the_top_eV": -0.1, "rev-vdW-DF2_prefactor_over_the_top_at_300_°C_per_s": "1.4e+13", "log10_rate_constant_per_s": {"rev-vdW-DF2": [-0.4, 2.0, 3.8], "r²SCAN+rVV10": [-0.8, 1.7, 3.5], "optB88-vdW": [-0.7, 1.8, 3.5], "RPBE": [-1.3, 1.3, 3.1], "range": [0.9, 0.7, 0.7], "range_without_RPBE": [0.4, 0.3, 0.3]}}, "backward": {"rev-vdW-DF2_zero_point_change_to_the_top_eV": 0.02, "rev-vdW-DF2_prefactor_over_the_top_at_300_°C_per_s": "5.3e+12", "log10_rate_constant_per_s": {"rev-vdW-DF2": [3.0, 4.7, 5.9], "r²SCAN+rVV10": [1.5, 3.4, 4.8], "optB88-vdW": [3.0, 4.7, 5.9], "RPBE": [2.6, 4.3, 5.6], "range": [1.5, 1.3, 1.1], "range_without_RPBE": [1.5, 1.3, 1.1]}}}, "in_rev-vdW-DF2": {"apart": {"CH2C(C)C(C)CH2*": "C to 1 Al and 2 Ru (×2); C to 1 Ru (×4)", "CH2*": "C to 1 Al and 2 Ru", "CH2C(C)CC*": "C to 1 Al and 2 Ru (×2); C to 1 Al and 1 Ru; C to 1 Ru (×2)"}, "along_the_path": {"before": {"eV_against_the_top_on_the_structures_mesh": -1.35, "parting_C6–C8_Å": 1.43, "bonded": "C to 1 Al and 2 Ru (×2); C to 1 Ru (×4)"}, "top": {"eV_against_the_top_on_the_structures_mesh": 0.0, "parting_C6–C8_Å": 2.06, "bonded": "C to 1 Al and 2 Ru (×3); C to 1 Ru (×2); C to 1 Al and 1 Ru"}, "after": {"eV_against_the_top_on_the_structures_mesh": -0.76, "parting_C6–C8_Å": 3.23, "bonded": "C to 1 Al and 2 Ru (×3); C to 1 Ru (×2); C to 1 Al and 1 Ru"}}, "at_the_top": {"bonds_to_the_slab_Å": {"C1–Ru(s)": [1.89, 2.07], "C1–Al(s)": [2.22], "C2–Ru(s)": [2.26], "C3–Ru(s)": [2.26], "C6–Ru(s)": [2.31], "C6–Al(s)": [2.39], "C7–Ru(s)": [1.97, 2.12], "C7–Al(s)": [2.15], "C8–Ru(s)": [2.12, 2.33], "C8–Al(s)": [2.5]}, "own_bonds_Å": {"C1–C2": 1.45, "C2–C3": 1.43, "C2–C6": 1.5, "C6–C7": 1.35}, "bader_charge_e": -1.98, "bader_charges_e": {"C1": -0.68, "C2": -0.05, "C3": -0.12, "C6": -0.24, "C7": -0.63, "C8": -0.44}, "work_function_eV": {"clean": 4.91, "with_it": 4.68}, "d_band_centre_of_the_bonded_atoms_when_clean_eV": -0.83, "largest_move_of_a_slab_atom_Å": 0.25, "wavenumbers_cm-1": "454i 127 219 238 276 307 336 399 444 470 488 534 550 584 590 687 748 780 861 880 1005 1167 1252 1354 1406 1435 2965 3017 3034 3114", "structure_Å": "C1 0.00 0.00 1.33; C2 -1.22 -0.45 1.97; C3 -1.17 -1.82 2.37; H4 -2.07 -2.34 2.70; H5 -0.25 -2.18 2.84; C6 -2.42 0.43 1.82; C7 -2.49 1.70 1.35; C8 -4.21 -0.58 1.72; H9 -3.74 -1.45 2.20; H10 -4.78 -0.05 2.50; Al(s) -1.30 0.88 -0.24; Ru(s) -0.51 -1.67 0.21; Ru(s) 1.21 0.77 0.09; Ru(s) -3.93 0.77 0.11; Ru(s) -2.29 3.20 0.09; Al(s) -3.05 -1.72 -0.18; Ru(s) -5.57 -1.60 0.13"}}, "run_times": ["a search for a fragment's poses with the learned potential PET-MAD (74 atoms): 470 s on 16 vCPUs (AMD EPYC).", "a search for a step's saddles with the learned potential PET-MAD (74 atoms): 473 s on 16 vCPUs (AMD EPYC).", "rev-vdW-DF2 search for a saddle and its ends in our DFT code, with the learned potential PET-MAD choosing the steps (74 atoms): 469 s on 16 vCPUs (AMD EPYC).", "rev-vdW-DF2 relaxation of a slab in our DFT code (64 atoms): 22 s on 16 vCPUs (AMD EPYC).", "rev-vdW-DF2 single point on a slab in our DFT code, with a search for lower electronic states, 3 runs (64 to 74 atoms): 15 to 615 s each on 16 vCPUs (AMD EPYC, Intel Xeon).", "r²SCAN+rVV10 single point on a slab in our DFT code, with a search for lower electronic states, 2 runs (64 to 74 atoms): 109 to 202 s each on 16 vCPUs (AMD EPYC, Intel Xeon).", "optB88-vdW single point on a slab in our DFT code, with a search for lower electronic states, 2 runs (64 to 74 atoms): 29 to 48 s each on 16 vCPUs (AMD EPYC, Intel Xeon).", "RPBE single point on a slab in our DFT code, with a search for lower electronic states, 2 runs (64 to 74 atoms): 24 to 32 s each on 16 vCPUs (AMD EPYC).", "searches for saddles and their ends with a learned potential, and not DFT (74 atoms): 6 s on one shared H100.", "rev-vdW-DF2 force constants of an adsorbate by finite differences in our DFT code, 2 runs (74 atoms): 307 to 702 s each on 16 vCPUs (AMD EPYC, Intel Xeon)."]}